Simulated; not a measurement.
{"formula": "Ca2MnN3", "space_group": "P-1", "property": "lattice thermal conductivity", "of": {"temperature_K": 300}, "method": {"name": "the phonons' Boltzmann equation with three-phonon, four-phonon and isotope scattering but none by spins, and wave-like tunnelling between branches, on forces from r²SCAN", "program": "The DFT code, phono3py 4.13 and FourPhonon 1.3, with our own scripts for the force constants", "known_error": "In our test of r²SCAN near 300 K on 44 crystals that are bonded in three dimensions, it lay typically 13% above single crystals' measured values and 50% above polycrystals', and one in ten was off by a factor of 2. None of those was a metal or a magnet, or held hydrogen."}, "notes": ["The crystal is taken as perfectly ordered, and any mixing of its elements on one kind of site, as in a solid solution, would usually lower the conductivity, and greatly if their masses differ widely.", "The conductivity is a mean over directions, for the perfect lattice as it is at 0 K, whether or not that survives to this temperature.", "The force constants were fitted to the forces in 142 randomly displaced supercells, with Born charges found by perturbation theory with PBEsol+U, on the crystal as relaxed in that, with a U of 3.9 eV on Mn.", "The forces are those of the antiferromagnetic state that was calculated, at 0 K. Heat that the spins carry is left out, and so is their scattering of phonons. That scattering would lower the lattice's part, above all where the spins are disordered. In our test at 300 K, MnF₂, MnO and MnTe, and NiO and Fe₂O₃ with a U, came out at 0.7 to 1.4 times their measured conductivities, but Cr₂O₃ at 3.4 times.", "The strongest bonds set the cubic forces' share, which says little of a loosely held atom.", "The carriers' medians are weighted by the heat that each mode carries, and that of the free path needn't be the product of the other two. These medians follow whichever modes still carry the heat, so more scattering can raise them.", "Branches are counted from the lowest at each wavevector.", "The phonons' mesh has 729 wavevectors, and a listed mode's share of the heat is that of all its equivalent wavevectors together. The modes nearest Γ also stand for the longer waves that the mesh misses, so their shares, and those of the lowest frequencies, depend on the mesh.", "Tunnelling between branches is in the conductivity, and is left out of the shares of the heat and of the medians.", "An element's sites are numbered in the order in which the structure lists them.", "The heat capacity and the diffusivity too are the vibrations' alone.", "Wavevectors q are in the reciprocal axes of the conventional cell.", "The remaining notes are on the crystal's structure and ground state.", "r²SCAN can choose the wrong magnetic order, or give one to a crystal that really has none."], "caution": "The crystal's structure or ground state is in some doubt; see the notes after the results.", "values": {"conductivity_W_per_m_K": 4.3, "conductivity_by_axis_W_per_m_K": {"a": 2.9, "b": 4.6, "c": 4.9}, "principal_conductivities_W_per_m_K": [2.9, 4.7, 5.4], "isotopically_pure_conductivity_W_per_m_K": 4.3, "conductivity_in_100_nm_grains_W_per_m_K": 3.4, "conductivity_by_axis_within_one_100_nm_grain_W_per_m_K": {"a": 2.4, "b": 3.6, "c": 3.8}, "frequency_below_which_heat_is_carried_in_100_nm_grains_cm-1": {"50%": 98, "90%": 266}, "percent_of_heat_by_the_lowest_three_branches_in_100_nm_grains": 64, "lattice_thermal_diffusivity_mm2_per_s": 1.8, "isochoric_heat_capacity_MJ_per_m3_K": 2.38, "heat_carriers": {"median_free_path_nm": 18, "median_speed_km_per_s": 3.7, "median_lifetime_ps": 4.4, "percent_of_heat_capacity_that_carries_half_the_heat": 0.95}, "frequency_below_which_heat_is_carried_cm-1": {"50%": 83, "90%": 239}, "percent_of_heat_by_frequency_cm-1": {"0 to 50": 20, "50 to 100": 41, "100 to 150": 17, "150 to 200": 8, "200 to 250": 5, "250 to 300": 3, "300 to 350": 2, "over 350": 4}, "percent_of_heat_by_branch": {"1": 16, "2": 29, "3": 27, "4": 4, "5": 2, "6": 1, "7 to 36": 20}, "modes_that_carry_the_most_heat": [{"branch": 3, "at": "q = (0, 1/9, 0)", "equivalent_wavevectors": 2, "frequency_cm-1": 57, "speed_km_per_s": 7.7, "lifetime_ps": 15, "percent_of_heat": 2.9}, {"branch": 3, "at": "q = (0, 0, 1/9)", "equivalent_wavevectors": 2, "frequency_cm-1": 49, "speed_km_per_s": 7.6, "lifetime_ps": 14, "percent_of_heat": 2.4}, {"branch": 3, "at": "q = (1/9, 1/9, 0)", "equivalent_wavevectors": 2, "frequency_cm-1": 56, "speed_km_per_s": 6.7, "lifetime_ps": 13, "percent_of_heat": 1.9}, {"branch": 2, "at": "q = (0, 0, 1/9)", "equivalent_wavevectors": 2, "frequency_cm-1": 29, "speed_km_per_s": 4.5, "lifetime_ps": 32, "percent_of_heat": 1.9}, {"branch": 3, "at": "q = (1/9, 0, 1/9)", "equivalent_wavevectors": 2, "frequency_cm-1": 59, "speed_km_per_s": 6.6, "lifetime_ps": 12, "percent_of_heat": 1.7}, {"branch": 3, "at": "q = (1/9, 0, 0)", "equivalent_wavevectors": 2, "frequency_cm-1": 51, "speed_km_per_s": 6.4, "lifetime_ps": 11, "percent_of_heat": 1.6}, {"branch": 3, "at": "q = (0, 1/9, 1/9)", "equivalent_wavevectors": 2, "frequency_cm-1": 71, "speed_km_per_s": 7.7, "lifetime_ps": 8.7, "percent_of_heat": 1.5}, {"branch": 2, "at": "q = (0, 1/9, 1/9)", "equivalent_wavevectors": 2, "frequency_cm-1": 43, "speed_km_per_s": 4.7, "lifetime_ps": 22, "percent_of_heat": 1.5}], "heat_capacity_weighted_anharmonic_linewidth_percent_of_frequency": 2.1, "cubic_forces_at_classical_thermal_displacements_percent_of_harmonic": 15, "four_phonon_percent_of_heat_carrying_phonons_scattering": 9, "tunnelling_percent_of_conductivity": 9}, "structure": {"cell": {"a": 5.399, "b": 5.69, "c": 6.268, "alpha": 73.68, "beta": 69.56, "gamma": 64.33}, "sites": [["Ca", "2i", 0.0807, 0.1911, 0.1616], ["Ca", "2i", 0.3454, 0.554, 0.2971], ["Mn", "2i", 0.3545, 0.0614, 0.6845], ["N", "2i", 0.1289, 0.3746, 0.7416], ["N", "2i", 0.304, 0.916, 0.4829], ["N", "2i", 0.3795, 0.8301, 0.9244]], "relaxed_in": "r²SCAN", "starting_structure": "a guess, made by putting other elements into another crystal's structure, and relaxing or resizing it with learned potentials"}, "ground_state": {"method": "r²SCAN", "program": "dft", "energy_above_hull_meV_per_atom": 0, "magnetic_order": "antiferromagnetic"}, "notes_on_the_results": {"notes": ["The direction of the lowest principal value lies 6° from a.", "The conductivity would be 11% higher without four-phonon scattering, and unchanged in the relaxation-time approximation.", "Our own correction for the longest sound waves, which phono3py's mesh samples poorly, gives 12% of the conductivity.", "The grains' walls are taken to scatter every phonon. The conductivity in grains includes 0.40 W/(m K) of tunnelling, which was calculated again with the walls' scattering added to the modes' widths. The values by axis within one grain include tunnelling.", "Tunnelling isn't calculated again for the mean values without four-phonon scattering and with one isotope of each element, but is held at 0.40 W/(m K).", "By the fitted force constants, the lowest optical mode at Γ is 123 cm⁻¹, with 64% of its kinetic energy on Ca (33% on Ca2 and 32% on Ca1) and 31% on N (14% on N2 and 11% on N1); and the lowest mode of the waves that double the cell, at q = (1/2, 0, 1/2), is 76 cm⁻¹, with 65% of its kinetic energy on Ca (60% on Ca2) and 32% on N (20% on N1). A mode can be low because its atoms are heavy, so these shares needn't show which atom is held most loosely.", "A separate calculation of its harmonic spectrum, by frozen waves, found no imaginary mode at its own wavevectors.", "The remaining notes are on the crystal's structure and ground state.", "Without a U, the gap in r²SCAN of a compound with moments on an open d shell can be several times too narrow."]}, "run_times": {"this_property": ["Drawing of randomly displaced supercells: 2 s on 4 vCPUs (AMD EPYC).", "r²SCAN single point, 146 runs (spin-polarised): from 9 s (36 atoms, 12 k-points) to 71 s (60 atoms, 3×3×3 k-mesh) on 16 vCPUs (AMD EPYC), summing to 50 min.", "PBEsol+U single point, 4 runs (12 atoms, spin-polarised): from 12 s (48 k-points, light settings) to 20 s (60 k-points) on 4 vCPUs (AMD EPYC), summing to 67 s.", "PBEsol+U single point, 2 runs (12 atoms, spin-polarised): 23 s (280 k-points) and 34 s (384 k-points) on 16 vCPUs (AMD EPYC).", "PBEsol+U search for the lowest filling of the orbitals, 2 runs (12 atoms, 18 k-points, spin-polarised, light settings): 9 to 13 s each on 4 vCPUs (AMD EPYC).", "PBEsol+U relaxation (12 atoms, 120 k-points, spin-polarised, 6 steps): 24 s on 16 vCPUs (AMD EPYC).", "PBEsol+U single point with band energies, 3 runs (12 atoms, 280 k-points, spin-polarised): from 25 s (bands at 45 k-points) to 40 s (bands at 395 k-points) on 16 vCPUs (AMD EPYC), summing to 93 s.", "PBEsol+U DFPT permittivity and Born charges with their ground state (12 atoms, 280 k-points, further k-points of its own for the field's response, spin-polarised): 3.1 min on 16 vCPUs (AMD EPYC).", "phono3py and FourPhonon, phonon Boltzmann transport with three-phonon scattering and randomly sampled four-phonon processes, after a fit of force constants to given forces (12 atoms, 729 three-phonon q-points): 9.2 min on 16 vCPUs (AMD EPYC).", "Together these used 18 vCPU-hours."]}}